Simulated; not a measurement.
{"fragment": "NH3", "formula": "H3N", "covered_by": "N(CH3)2*, 3 in the cell, or 2.7 a nm²", "face": "Mo(110)", "about": "Part of a network of reactions for the thermal atomic layer deposition of Mo on itself. The slab was cut from the crystal at rev-vdW-DF2's lattice (a = 3.149 Å), and is 6.7 Å thick, with its lowest 50% of atoms held. In rev-vdW-DF2's tests of this slab with Cl, CO and an adatom, a finer k-mesh than the energies' moved an energy of adsorption by up to 0.03 eV (1.5%), a wider cell (where the site was the same) by 0.02 eV (0.8%), and more held layers by 0.02 eV (0.9%), where the percentages are of those energies' mean size. ", "method": "Plane-wave PAW DFT in our DFT code. rev-vdW-DF2 made the structures and vibrations, from starts that learned potentials proposed, and r²SCAN+rVV10, optB88-vdW and RPBE are single points on those structures. optB88-vdW is close kin to rev-vdW-DF2, so their agreement shows little. RPBE has no dispersion, so it binds large fragments too weakly, to the slab and to each other. A star marks what is adsorbed. Energies are electronic, with no zero-point energy unless they say so. PET-MAD ran with D3 dispersion. The slab is Mo64, with its lowest 32 atoms held, in a cell of 1.12 nm² by 22.5 Å, with a dipole correction. Its k-mesh is 2×2 shifted for structures and 3×3 for energies, which are extrapolated from a Gaussian smearing of 0.2 eV. Each energy had a search for lower electronic states. rev-vdW-DF2's also tested for a magnet, and the other methods have spin only where it found one. In a bond or a structure the slab's atoms are marked (s) and the layer's (l), and z is from the slab's highest atom under the layer alone. Atoms count as bonded within 1.22 times the sum of their covalent radii plus 0.1 Å, and hollows of different stacking aren't told apart. Wavenumbers are with the slab held still, so by the reduced mass the stretch of a bond to one of its atoms is too low, by up to about half where that atom is much the lighter. The layer is held still too, so the stretch of a heavy atom's bond to one of its light atoms can be several times too low. The layer's copies are spectators, and whatever the equation names is added to them. Every structure has that same count, which stay whole on the slab but are arranged anew, and its energy is taken against the layer alone, as its own search arranged it, which needn't be the lowest way. What is added can squeeze the spectators into the rest of a small cell, which can cost more than on a wide face at this coverage. Only a metal atom that is added, bare or in a complex, may bond to spectators, and not if one of its ligands is their like. Any other bond to one counts as another species, and so as another step. Whether such a layer would form, or last at a process's temperature, isn't tested here.", "the_layer_alone_in_rev-vdW-DF2": {"copies_by_their_bonds": {"N to 2 Mo": 3}}, "known_errors": ["Against 9 binding energies of H, O and small molecules on Ru, Rh and Ir, derived from measurements, the mean absolute error was 0.33 eV (29% of the mean size) in rev-vdW-DF2, 0.49 (43%) in r²SCAN+rVV10, 0.33 (29%) in optB88-vdW and 0.29 (25%) in RPBE. In rev-vdW-DF2, all of them were too strong. RPBE's error is mostly that of NH₃ and two alkanes, which it binds too weakly or not at all. In rev-vdW-DF2, 7 differences between them of over 0.2 eV (0.61 on average) were 25% off, and 100% had the right sign. So rev-vdW-DF2 missed our pass mark (0.2 eV and 25%, with differences under 50% off and 85% right in sign). Trends between faces are barely tested. No measured case had a halogen, a precursor or a large ligand, or was on Mo or a compound.", "That check is of clean faces. Among spectators only two values were checked, water's binding among O on Ru and CO's barrier to burning among O on Rh (with 0.44 of a layer, against the measured 0.5), and the mean absolute error was 0.18 eV (20% of the mean size) in rev-vdW-DF2, 0.33 (37%) in r²SCAN+rVV10, 0.18 (21%) in optB88-vdW and 0.27 (30%) in RPBE. These are too few for a pass.", "A lower arrangement may exist. A fragment that is no step's reactant has seldom had such a start.", "Of 161 random states and tops on covered faces, a search twice as long from another seed found one lower by over 0.1 eV for 29 (18%), by 1.12 eV at most, and only a higher one for 25. It found one for 1 of the 2 that had none.", "In 14 random cases with no spin in the narrower cells, VASP's r²SCAN+rVV10 gave the saddles' heights over their two ends within 0.008 eV of this program's on average (1.0% of their mean size), and 0.04 eV at worst."], "search": "The learned potential PET-MAD relaxed 72 starts, and then 32 changes to the lowest. Another learned potential relaxed the lowest again. DFT relaxed 4 of the proposed structures.", "reaction": "NH3(g) → NH3*", "its_energy_eV": {"covered": {"rev-vdW-DF2": -0.86, "r²SCAN+rVV10": -0.93, "optB88-vdW": -0.89, "RPBE": -0.34, "range": "0.59 eV, 78% of their mean size (0.07 eV without RPBE)", "signs": "agree"}, "clean": {"rev-vdW-DF2": -1.12, "r²SCAN+rVV10": -1.21, "optB88-vdW": -1.12, "RPBE": -0.67}}, "rise_from_the_clean_face_eV": {"rev-vdW-DF2": 0.25, "r²SCAN+rVV10": 0.28, "optB88-vdW": 0.23, "RPBE": 0.33, "range": "0.10 eV, 37% of their mean size (0.05 eV without RPBE)", "signs": "agree"}, "in_rev-vdW-DF2": {"bonded": "N to 1 Mo", "bonded_on_the_clean_face": "N to 1 Mo", "bonds_to_the_slab_Å": {"N1–Mo(s)": [2.31]}, "own_bonds_Å": {"N1–H2": 1.03, "N1–H3": 1.03, "N1–H4": 1.02}, "bader_charge_e": 0.03, "bader_charges_e": {"N1": -1.07, "H2": 0.37, "H3": 0.36, "H4": 0.37}, "work_function_eV": {"the_layer_alone": 3.48, "with_it": 3.12}, "wavenumbers_cm-1": "88 96 134 311 480 512 1095 1557 1571 3291 3409 3428", "to_the_nearest_spectators_Å": ["H3–H(l) 2.39", "H4–H(l) 2.48", "H3–H(l) 2.84"], "structure_Å": "N1 0.00 0.00 2.32; H2 0.85 -0.53 2.56; H3 -0.81 -0.45 2.76; H4 0.11 0.95 2.68; Mo(s) -0.25 0.08 0.03; H(l) -0.88 -2.74 3.43; H(l) -0.91 3.14 2.10; H(l) -3.50 -1.17 3.31"}, "run_times": ["a search for a fragment's layers with the learned potential PET-MAD (136 atoms): 2,316 s on 16 vCPUs (AMD EPYC).", "anneals by molecular dynamics, and relaxations with a learned potential, and not DFT (91 atoms): 99 s on one shared H100.", "relaxations with a learned potential, and not DFT, 2 runs (91 to 95 atoms): 2 s each on one shared H100.", "rev-vdW-DF2 relaxation of a slab in our DFT code, 8 runs (91 to 95 atoms): 76 to 262 s each on 16 vCPUs (AMD EPYC, Intel Xeon).", "rev-vdW-DF2 single point on a slab in our DFT code, with a search for lower electronic states, 4 runs (91 to 95 atoms): 29 to 1,056 s each on 16 vCPUs (AMD EPYC, Intel Xeon).", "a search for a fragment's poses with the learned potential PET-MAD (68 atoms): 48 s on 16 vCPUs (AMD EPYC).", "a search for a fragment's poses among spectators with the learned potential PET-MAD (95 atoms): 287 s on 16 vCPUs (AMD EPYC).", "r²SCAN+rVV10 single point on a slab in our DFT code, with a search for lower electronic states, 2 runs (91 to 95 atoms): 124 to 415 s each on 16 vCPUs (AMD EPYC, Intel Xeon).", "optB88-vdW single point on a slab in our DFT code, with a search for lower electronic states, 2 runs (91 to 95 atoms): 89 to 137 s each on 16 vCPUs (AMD EPYC, Intel Xeon).", "RPBE single point on a slab in our DFT code, with a search for lower electronic states, 2 runs (91 to 95 atoms): 36 to 108 s each on 16 vCPUs (AMD EPYC, Intel Xeon).", "rev-vdW-DF2 force constants of an adsorbate by finite differences in our DFT code (95 atoms): 762 s on 16 vCPUs (Intel Xeon)."]}